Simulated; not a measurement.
{"formula": "Tl3Ac2NpTe6", "space_group": "C2/m", "property": "relaxed structure and formation energy", "method": {"name": "r²SCAN+rVV10", "program": "dft", "known_error": "On compounds of Pa to Cm in our tests, with or without rVV10, it missed over 50 measured formation enthalpies by 0.07 to 0.08 eV per atom and 147 volumes by 2.2% on average."}, "notes": ["A learned potential took the relaxation's first steps, and DFT finished it. No distortion of lower symmetry was looked for, except any that an order of spins or orbitals brings, so the crystal may be unstable against one.", "The hull is built from a list of measured and predicted phases of these elements, in the same method. Most of those were relaxed by a learned potential and then loosely by DFT, which in a few left the potential's cell as it was.", "In our tests the cohesive energies of Th to Cm missed by up to 1 eV per atom.", "Without spin–orbit coupling, which lowers free atoms of Tl, Pb, Bi and Po, the cohesive energy is too high.", "A label such as Tl1 counts that element's sites, in the structure's order.", "The formation energy is relative to hcp Tl, fcc Ac, α-Np and trigonal Te.", "Our list of phases has no other structure of this formula, so none was compared.", "A partly filled 5f shell has several states in r²SCAN, and a calculation can end in one that is up to 0.1 eV per atom above the lowest, with another gap and another ranking of the magnetic orders.", "The moments on neptunium are the spins alone, without the orbital moment, which opposes the spin and is usually as large or larger. The real moments on neptunium, and their order, may be quite different, or they may vanish.", "Actinium and neptunium have no stable isotopes, so this crystal is radioactive.", "With moments on an open 5f shell, the gap in r²SCAN+rVV10 was typically one to two thirds of HSE06's in our tests, both without spin–orbit coupling, which may narrow them.", "r²SCAN+rVV10 can choose the wrong magnetic order, or give one to a crystal that really has none."], "caution": "Some of these results are doubtful; see the notes after them.", "structure": {"cell": {"a": 8.139, "b": 14.1, "c": 8.482, "beta": 108.7}, "sites": [["Tl", "2a", 0, 0, 0], ["Tl", "4g", 0, 0.3304, 0], ["Ac", "4h", 0, 0.1663, 0.5], ["Np", "2d", 0, 0.5, 0.5], ["Te", "4i", 0.2568, 0, 0.7309], ["Te", "8j", 0.2358, 0.3395, 0.7275]], "relaxed_in": "r²SCAN+rVV10", "before_relaxation": {"source": "a calculated one from the Alexandria database", "space_group": "C2/m", "cell": {"a": 8.184, "b": 14.143, "c": 8.591, "beta": 108.42}, "sites": [["Tl", "2a", 0, 0, 0], ["Tl", "4g", 0, 0.3313, 0], ["Ac", "4h", 0, 0.1659, 0.5], ["Np", "2d", 0, 0.5, 0.5], ["Te", "4i", 0.2568, 0, 0.7266], ["Te", "8j", 0.2341, 0.3406, 0.7232]]}}, "values": {"formation_energy_eV_per_atom": -1.22, "energy_above_hull_meV_per_atom": 21, "cohesive_energy_eV_per_atom": 4.11, "band_gap_eV": 1.16, "gap_is_direct": false, "least_direct_gap_eV": 1.45, "density_g_per_cm3": 7.45, "volume_Å3_per_atom": 38.42, "magnetic_order": "ferromagnetic", "kind_of_order_is_decided_in_this_method": false, "net_moment_μB_per_formula_unit": 4.0, "dimensions_of_bonding": 3, "is_polar": false, "nearest_neighbours_Å": {"Np–Te": 3.19, "Ac–Te": 3.32, "Tl–Te": 3.45}, "neighbours": {"Tl1": "6 Te (4 at 3.45 and 2 at 3.55 Å) [TlTe₆ octahedron, angles 82 to 98°]", "Tl2": "6 Te (2 at 3.45, 2 at 3.46 and 2 at 3.54 Å) [TlTe₆ octahedron, angles 82 to 96°]", "Ac": "6 Te (4 at 3.32 and 2 at 3.33 Å) [AcTe₆ octahedron, angles 85 to 92°]", "Np": "6 Te (4 at 3.19 and 2 at 3.20 Å) [NpTe₆ octahedron]", "Te1": "1 Np at 3.20 Å, 2 Ac at 3.33 Å and 3 Tl (2 at 3.46 and 1 at 3.55 Å)", "Te2": "1 Np at 3.19 Å, 2 Ac at 3.32 Å and 3 Tl (2 at 3.45 and 1 at 3.54 Å)"}, "lowest_mixture_of_other_formulas": [{"formula": "TlAc5Te8", "space_group": "I-4", "share_of_atoms": 0.467, "formation_energy_eV_per_atom": -1.781, "structure_is_by_analogy": true}, {"formula": "TlNpTe2", "space_group": "R-3m", "share_of_atoms": 0.267, "formation_energy_eV_per_atom": -1.017, "structure_is_from": "OQMD"}, {"formula": "Tl9NpTe6", "space_group": "I4/m", "share_of_atoms": 0.267, "formation_energy_eV_per_atom": -0.52, "structure_is_by_analogy": true}], "energy_above_that_mixture_meV_per_atom": 21}, "notes_on_the_results": {"notes": ["Another state ties with parallel spins, which are shown by convention.", "Through its 6 Te, each Tl shares edges with 6 Tl, 4 Ac and 2 Np, and corners with 4 Ac and 2 Np. Through its 6 Te, Ac shares edges with 6 Tl, 3 Ac and 3 Np, and corners with 6 Tl. Through its 6 Te, Np shares edges with 6 Tl and 6 Ac, and corners with 6 Tl.", "The magnetic order is undecided, since the lowest states are too close to rank with confidence. The spins lie 8.1 Å or more apart and hardly couple, so they would be paramagnetic at all but the lowest temperatures.", "The gap depends on the order: in r²SCAN+rVV10 and on the same k-points, another state, with opposed spins and no net moment, has a gap that is 0.14 eV wider.", "The band gap is indirect, from the zone-boundary point k = (0, 0, 0.5) to a point near k = (0.71, 0, −0.49). Both edges of the gap belong to the majority spin. The least direct gap within one spin lies at the zone-boundary point k = (0, 0, 0.5). The calculation leaves out spin–orbit coupling, which may narrow its gap. In our tests on 202 insulators with thallium, it took 0.15 eV off the gap in the median, and up to 1.0. Here k is in the reciprocal axes of the conventional cell.", "A further run with spin–orbit coupling isn't counted, since we couldn't show that it has the same state of the electrons.", "The electrons can settle in several states here, whose bands differ. The runs for the bands were checked against the state that gives the energy, by their energy and their gap on its k-mesh.", "A further start on the same structure and k-points, with the DFT code's light search for a lower state, ended at the same energy. That search tries few states, and is no full test of this one's stability, so there may be a lower one, with other bands."]}, "run_times": {"relaxation_and_ground_state": ["The learned potential PET-OMat, first guess at the structure, which DFT may not use (12 atoms): 10 s on 4 vCPUs (Intel Xeon).", "r²SCAN+rVV10 single point, 3 runs (12 atoms, spin-polarised): from 91 s (3×3×3 k-mesh, light settings) to 1.9 min (3×3×3 k-mesh) on 4 vCPUs (Intel Xeon), summing to 5.1 min.", "r²SCAN+rVV10 single point, 7 runs (spin-polarised, light settings): from 18 s (12 atoms, 36 k-points) to 58 s (24 atoms, 12 k-points) on 16 vCPUs (Intel Xeon), summing to 4.3 min.", "r²SCAN+rVV10 relaxation, with its SCF unconverged, 4 runs (spin-polarised): from 5.7 min (12 atoms, 3×3×3 k-mesh, 4 steps) to 27 min (24 atoms, 48 k-points, 3 steps) on 16 vCPUs (Intel Xeon), summing to 47 min.", "r²SCAN+rVV10 relaxation (12 atoms, 3×3×3 k-mesh, spin-polarised, 10 steps): 11 min on 16 vCPUs (Intel Xeon).", "r²SCAN+rVV10 relaxation, 3 runs (spin-polarised, 2 steps): from 7.2 min (12 atoms, 96 k-points) to 51 min (24 atoms, 48 k-points) on 32 vCPUs (Intel Xeon), summing to 67 min.", "r²SCAN+rVV10 single point with band energies, 6 runs (12 atoms, spin-polarised): from 74 s to 22 min (both of those: 96 k-points, bands at 77 k-points) on 16 vCPUs, summing to 65 min.", "r²SCAN+rVV10+SOC single point with band energies, 2 runs (12 atoms, 18 k-points): 4.2 min (bands at 15 k-points) and 29 min (with a search for the band edges over many further k-points) on 16 vCPUs (Intel Xeon).", "r²SCAN+rVV10 single point with a light search for a lower state (12 atoms, 96 k-points, spin-polarised): 16 min on 16 vCPUs (Intel Xeon).", "Together these used 83 vCPU-hours."]}}